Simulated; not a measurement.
{"material": "amorphous Hf₈₀Ba₂₀ oxide", "nominal_atomic_percent": {"Ba": 7.14, "Hf": 28.57, "O": 64.29}, "how_its_cells_were_made": "The learned potential PET-MAD-S 1.6 cooled 6 melts of about 98 atoms (starting temperature 4200 to 4500 K) at 93 to 99 K/ps, with its pressure corrected to DFT's, to 45% of their starting temperature, and then to 300 K in a few ps. VASP, in r²SCAN+rVV10 without spin, then relaxed each glass's atoms and volume at 0 K. Springs kept the hot anions from pairing. So fast a quench leaves more disorder than a real glass has, and the composition may really crystallise or unmix.", "cell": "Number 2 of 6. One cell's values scatter about the glass's.", "atoms_in_the_cell": {"Ba": 7, "Hf": 28, "O": 63}, "structure": {"method": "A learned potential's quench, last relaxed in r²SCAN+rVV10 by our DFT code.", "cubic_cell_side_angstrom": 11.116, "positions_angstrom": {"Ba": [[10.14, 1.06, 2.97], [5.48, 3.54, 4.35], [5.82, 1.17, 9.73], [2.85, 2.65, 1.44], [4.42, 6.42, 10.03], [10.71, 9.86, 6.3], [9.66, 5.7, 3.71]], "Hf": [[8.51, 5.75, 10.51], [7.57, 8.73, 4.25], [1.7, 6.81, 6.14], [8.82, 9.97, 9.56], [6.26, 9.24, 7.79], [3.12, 9.63, 8.32], [3.68, 9.46, 1.15], [0.52, 5.53, 0.23], [1.48, 3.55, 4.9], [3.9, 3.66, 7.42], [0.76, 4.54, 8.45], [5.26, 7.1, 5.92], [0.95, 10.94, 10.89], [6.04, 0.78, 2.57], [7.18, 3.43, 1.17], [0.22, 7.66, 9.13], [6.83, 4.02, 7.55], [9.72, 3.11, 6.4], [9.96, 8.3, 1.13], [2.79, 6.0, 3.15], [8.8, 6.63, 7.17], [1.69, 1.39, 7.71], [6.27, 6.36, 2.18], [9.98, 2.27, 9.92], [2.67, 0.51, 4.48], [6.94, 9.22, 0.86], [1.21, 9.08, 3.17], [7.8, 0.62, 5.97]], "O": [[8.39, 4.75, 6.21], [10.32, 5.9, 9.54], [2.87, 2.29, 6.02], [6.9, 7.35, 7.35], [11.07, 1.4, 0.32], [0.64, 3.1, 6.8], [2.53, 2.94, 8.72], [3.14, 4.15, 3.91], [6.77, 10.01, 2.8], [0.82, 10.76, 4.18], [6.7, 5.45, 0.36], [2.25, 0.12, 9.22], [0.31, 9.86, 1.41], [5.48, 2.45, 1.09], [7.77, 1.76, 2.04], [6.26, 6.94, 4.17], [5.37, 5.16, 6.5], [10.88, 9.65, 9.77], [8.81, 10.01, 0.6], [0.47, 3.75, 10.38], [1.72, 6.0, 9.61], [8.58, 3.57, 10.84], [1.64, 5.07, 1.76], [8.84, 7.56, 5.42], [4.41, 8.06, 7.63], [10.57, 8.0, 2.95], [6.75, 1.23, 4.45], [7.93, 2.33, 7.24], [1.6, 8.29, 7.77], [1.12, 8.26, 4.99], [4.28, 1.3, 3.4], [2.59, 7.85, 2.11], [8.45, 7.76, 10.76], [4.84, 10.63, 8.05], [6.8, 9.5, 9.81], [7.76, 5.45, 8.69], [3.13, 10.06, 3.19], [9.53, 8.24, 8.23], [1.57, 1.99, 3.64], [5.35, 7.94, 1.04], [0.42, 7.59, 0.05], [2.65, 0.02, 0.76], [8.56, 0.81, 9.82], [11.07, 6.17, 7.18], [10.54, 3.49, 4.56], [1.16, 5.61, 4.56], [7.9, 10.43, 7.6], [7.28, 4.63, 2.75], [4.5, 5.56, 2.21], [9.66, 1.23, 5.74], [2.31, 10.89, 6.56], [8.63, 10.28, 4.79], [2.45, 5.06, 7.03], [9.98, 3.64, 8.37], [6.14, 9.14, 5.67], [11.03, 1.13, 8.56], [5.4, 10.66, 0.86], [5.46, 2.59, 6.82], [9.82, 5.87, 1.06], [3.28, 8.95, 10.27], [7.9, 7.82, 2.24], [3.49, 6.88, 5.03], [5.25, 4.01, 8.94]]}}, "density": {"method": "The volume that VASP's r²SCAN+rVV10 gave after the learned potential's quench.", "known_error": "It was 4% from the measured density (root mean square) in 45 oxide glasses and dense films.", "g_per_cm3": 8.42}, "thermal_conductivity": {"method": "Calculated by the harmonic theory of Allen and Feldman, in r²SCAN+rVV10 without spin, by our plane-wave PAW DFT code. That relaxed the cell's atoms again at its volume, to 0.003 eV/Å, and found its force constants by perturbation theory, at 500 eV and Γ. They were interpolated to 4×4×4 wavevectors, with the long-ranged forces of the Born charges. A mode's diffusivity sums its couplings to the others by the heat flux, and we gave that sum's delta function a Gaussian's standard deviation of 1.1 meV, which is four spacings of the lower half of the modes. The modes have Bose–Einstein statistics, and the structure is frozen at every temperature. Anharmonicity, the long free paths of sound waves, any electrons' heat and a film's interfaces are left out.", "known_error": "It usually reads low, and it failed its check on films. For about 55 bulk oxide glasses at room temperature, it gave a median 0.8 of the measured value, and 0.65 to 1.1 for eight in ten. About a quarter of those were measured as diffusivities, which we multiplied by our own heat capacities. For 19 oxide and nitride films the median was 0.8 too, but that range was 0.5 to 1.6, and it predicted the changes between one laboratory's films no better than assuming none. In–Zn and In–Ga–Zn oxides read 0.45 to 0.75, and no oxide of Hf or Zr could be checked. Other temperatures are nearly unchecked, and the cold values can be much lower still, as Si₃N₄'s was at 100 K.", "cautions": ["Some of these results are doubtful; see the notes after them."], "at_300_k_w_per_m_k": 0.705, "along_x_y_and_z_at_300_k_w_per_m_k": [0.697, 0.741, 0.677], "by_temperature_w_per_m_k": {"100 K": 0.372, "150 K": 0.496, "200 K": 0.59, "250 K": 0.657, "300 K": 0.705, "400 K": 0.763, "500 K": 0.795, "600 K": 0.815}, "notes_on_the_results": {"cautions": ["In this cell, some interpolated modes away from Γ are imaginary, and are left out."]}}, "dielectric_response": {"method": "Perturbation theory in r²SCAN+rVV10 by our DFT code, on a shifted 2×2×2 mesh, with the ions' part from the harmonic modes at Γ. One soft mode can dominate that part in a cell.", "known_error": "These weren't themselves checked against measurements. In 356 oxide cells both constants were a median 2% above those of a method in VASP, whose static constant erred by about 25% against measured oxides. That one was 1.6 to 1.8 times too high for five of nine films with much La or Zr, and only 0.4 to 0.6 of the four highest measured constants, those of Nb₂O₅, SrTa₂O₆, LaLuO₃ and a bismuth borate.", "electronic_dielectric_constant": 4.05, "static_dielectric_constant": 25.0, "mean_born_charges_e": {"Ba": 2.81, "Hf": 4.82, "O": -2.45}}, "run_times": ["r²SCAN+rVV10 relaxation, perturbation theory with a field and Allen–Feldman sums in our DFT code (98 atoms): 945 s on 16 vCPUs (AMD EPYC)."]}